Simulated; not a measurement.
{"step": "iPr-amd* → CH3CH(CH3)NC(CH2)NCH(CH3)CH3* + H*", "abbreviations": {"iPr-amd": "N,N'-diisopropylacetamidinate, C8H17N2"}, "face": "CoSi₂(110)", "about": "Part of a network of reactions for the thermal atomic layer deposition of CoSi2 on itself. The slab was cut from the crystal at rev-vdW-DF2's lattice (a = 5.349 Å), and is 7.6 Å thick, with its lowest 60% of atoms held and Co and Si outermost. In rev-vdW-DF2 its surface energy is 16% above that of the lowest face that was tried, (111), at chemical potentials midway between those of the film's equilibria with its two neighbouring solids. In rev-vdW-DF2's tests of this slab with Cl, CO and an adatom, a finer k-mesh than the energies' moved an energy of adsorption by up to 0.03 eV (1.8%), a wider cell (where the site was the same) by 0.02 eV (1.3%), and more held layers by 0.03 eV (1.8%), where the percentages are of those energies' mean size.", "method": "Plane-wave PAW DFT in our DFT code. rev-vdW-DF2 made the structures and vibrations, from starts that learned potentials proposed, and r²SCAN+rVV10, optB88-vdW and RPBE are single points on those structures. optB88-vdW is close kin to rev-vdW-DF2, so their agreement shows little, and RPBE has no dispersion, so it binds large fragments too weakly. A star marks what is adsorbed. Each fragment is alone in its cell on a clean face, where a film that grows is crowded and rough. Energies are electronic, with no zero-point energy unless they say so. The slab is Co40Si80, with its lowest 72 atoms held, in a cell of 1.62 nm² by 25 Å, with a dipole correction. Its k-mesh is 2×2 shifted for structures and 2×2 shifted for energies, which are extrapolated from a Gaussian smearing of 0.2 eV. Each energy had a search for lower electronic states. rev-vdW-DF2's also tested for a magnet, and the other methods have spin only where it found one. Wavenumbers are with the slab held still, so by the reduced mass the stretch of a bond to one of its atoms is too low, by up to about half where that atom is much the lighter. Reactants and products are each at their lowest found, and apart, from runs that aren't among those timed here. Atoms count as bonded within 1.22 times the sum of their covalent radii plus 0.1 Å, and hollows of different stacking aren't told apart.", "search": "The learned potential PET-MAD began 18 scans and 40 guesses with the bonds half made, and refined the lowest, which it also tried at 24 other places. Another learned potential climbed from 32 copies of the lowest tops. DFT tried 4 of the lowest paths, and a lower one may exist. Moves between sites and conformers are taken to be faster than the step. One calculator jumped between all these structures, which is the likely cause of any warning on its trajectory's energy.", "known_errors": ["Against 15 barriers of small molecules on Ru, Rh, Ir and NiAl, derived from measurements (three are those of functionals that match molecular beams, one of them RPBE), the mean absolute error was 0.41 eV (46% of the mean size) in rev-vdW-DF2, 0.50 (55%) in r²SCAN+rVV10, 0.35 (39%) in optB88-vdW and 0.16 (18%) in RPBE. On average rev-vdW-DF2 put the 7 from the gas 0.56 eV (77%) too low, the 5 splittings on the surface 0.29 eV (31%) too low and the 3 recombinations 0.28 eV (22%) too high. In rev-vdW-DF2, 29 differences between them of over 0.2 eV (0.87 on average) were 58% off, and 86% had the right sign. So rev-vdW-DF2 missed our pass mark (0.2 eV and 25%, with differences under 50% off and 85% right in sign). RPBE met it. Trends between faces are barely tested. No measured case had a halogen, a precursor or a large ligand, or was on Mo or a silicide.", "A random 162 steps were searched again on PET-MAD alone, about three times as hard and from another seed. In rev-vdW-DF2 its top was over 0.1 eV lower (about 14% of a typical barrier) in 24, and that much higher in 11. Only 10 of the lower ones were converged saddles that lead to the products, and those were at most 0.5 eV lower.", "As a test of the program alone, VASP made r²SCAN+rVV10 single points on the same structures for 1099 steps of smaller fragments without spin. Its barriers differed from our DFT code's by a mean 0.004 eV (0.6% of their mean size), and by at most 0.03."], "outcome": "The top is a saddle that was converged on DFT's forces, with a negative curvature along its mode. DFT relaxations from its two sides gave the structures before and after it. Those could stop at 0.05 eV/Å, so either may be a shelf and no true minimum.", "top_above_the_reactants_eV": {"rev-vdW-DF2": 1.01, "r²SCAN+rVV10": 0.97, "optB88-vdW": 1.18, "RPBE": 1.54, "range": "0.57 eV, 49% of their mean size (0.21 eV without RPBE)"}, "reaction_energy_eV": {"rev-vdW-DF2": 0.39, "r²SCAN+rVV10": 0.19, "optB88-vdW": 0.49, "RPBE": 0.95, "range": "0.76 eV, 150% of their mean size (0.30 eV without RPBE)", "signs": "agree"}, "rates": {"about": "By transition-state theory, at kT/h over the highest in free energy of the top and the two sides, with no tunnelling, diffusion or count of equivalent paths. Where two fragments meet, a constant is per site, and is to be multiplied by both coverages. The adsorbate's atoms vibrate harmonically on a rigid slab, with imaginary modes and those under 50 cm⁻¹ raised to that, which understates the entropy of what is loosely bound.", "°C": [200, 300, 400], "forward": {"rev-vdW-DF2_zero_point_change_to_the_top_eV": -0.24, "rev-vdW-DF2_prefactor_over_the_top_at_300_°C_per_s": "1.3e+12", "log10_rate_constant_per_s": {"rev-vdW-DF2": [3.8, 5.3, 6.4], "r²SCAN+rVV10": [4.2, 5.6, 6.7], "optB88-vdW": [2.0, 3.8, 5.1], "RPBE": [-1.8, 0.7, 2.4], "range": [6.0, 4.9, 4.3], "range_without_RPBE": [2.2, 1.8, 1.6]}}, "backward": {"rev-vdW-DF2_zero_point_change_to_the_top_eV": -0.04, "rev-vdW-DF2_prefactor_over_the_top_at_300_°C_per_s": "9.1e+12", "log10_rate_constant_per_s": {"rev-vdW-DF2": [6.7, 7.9, 8.7], "r²SCAN+rVV10": [4.9, 6.4, 7.4], "optB88-vdW": [6.0, 7.3, 8.2], "RPBE": [7.0, 8.1, 8.8], "range": [2.1, 1.7, 1.4], "range_without_RPBE": [1.8, 1.5, 1.3]}}}, "in_rev-vdW-DF2": {"apart": {"iPr-amd*": "N to 1 Co; N to 1 Si", "CH3CH(CH3)NC(CH2)NCH(CH3)CH3*": "N to 1 Co and 1 Si; N to 2 Si", "H*": "H to 1 Co and 1 Si"}, "along_the_path": {"before": {"eV_against_the_top_on_the_structures_mesh": -0.22, "parting_C1–H2_Å": 1.17, "bonded": "C to 1 Co (×2); H to 1 Co; N to 2 Si (×2)"}, "top": {"eV_against_the_top_on_the_structures_mesh": 0.0, "parting_C1–H2_Å": 1.58, "bonded": "C to 1 Co (×2); H to 1 Co; N to 2 Si (×2)"}, "after": {"eV_against_the_top_on_the_structures_mesh": -0.32, "parting_C1–H2_Å": 2.31, "bonded": "C to 1 Co (×2); H to 1 Co and 1 Si; N to 2 Si (×2)"}}, "at_the_top": {"bonds_to_the_slab_Å": {"C1–Co(s)": [2.02], "H2–Co(s)": [1.53], "C5–Co(s)": [2.05], "N6–Si(s)": [1.96, 2.06], "N17–Si(s)": [1.96, 2.05]}, "own_bonds_Å": {"C1–C5": 1.47, "C5–N6": 1.5, "N6–C7": 1.53, "C7–C9": 1.52, "C7–C13": 1.53, "C5–N17": 1.5, "N17–C18": 1.53, "C18–C20": 1.53, "C18–C24": 1.52}, "bader_charge_e": -1.79, "bader_charges_e": {"C1": -0.1, "C5": 0.37, "N6": -1.37, "C7": 0.29, "C9": 0.01, "C13": 0.01, "N17": -1.37, "C18": 0.28, "C20": 0.01, "C24": 0.01}, "work_function_eV": {"clean": 5.1, "with_it": 4.0}, "d_band_centre_of_the_bonded_atoms_when_clean_eV": -1.15, "largest_move_of_a_slab_atom_Å": 0.16, "wavenumbers_cm-1": "800i 39 86 88 108 111 143 161 187 217 224 232 249 254 263 283 292 336 390 392 432 458 500 502 560 581 683 742 742 829 833 882 895 898 904 910 920 921 1077 1080 1091 1101 1117 1122 1153 1154 1165 1294 1304 1325 1337 1344 1349 1365 1368 1407 1412 1416 1420 1428 1430 1435 1439 1446 1869 2922 2925 2929 2929 2941 2947 2990 2992 2996 2997 2998 3007 3009 3011 3020 3069", "structure_Å": "C1 0.00 0.00 2.12; H2 -1.18 0.70 1.34; H3 0.32 0.89 2.67; H4 -0.70 -0.62 2.69; C5 1.02 -0.71 1.34; N6 2.38 -0.07 1.34; C7 2.89 0.24 2.75; H8 2.10 -0.12 3.42; C9 3.08 1.74 2.97; H10 3.89 2.13 2.33; H11 3.37 1.92 4.02; H12 2.17 2.31 2.75; C13 4.17 -0.52 3.10; H14 5.05 -0.10 2.58; H15 4.11 -1.58 2.84; H16 4.35 -0.43 4.18; N17 0.88 -2.20 1.34; C18 0.77 -2.80 2.74; H19 0.82 -1.93 3.42; C20 1.94 -3.72 3.10; H21 2.91 -3.28 2.83; H22 1.86 -4.69 2.58; H23 1.92 -3.91 4.18; C24 -0.56 -3.51 2.96; H25 -0.62 -3.85 4.01; H26 -0.63 -4.40 2.31; H27 -1.42 -2.87 2.75; Co(s) -0.34 0.25 0.14; Si(s) 1.81 1.17 -0.07; Si(s) 3.85 -0.57 -0.01; Si(s) -0.49 -2.09 -0.07; Si(s) 1.84 -3.42 -0.01"}}, "notes": ["Whatever has over nine atoms other than H is in a wider cell than the rest. Each energy is taken against its own cell's clean slab."], "run_times": ["a search for a fragment's poses with the learned potential PET-MAD (147 atoms): 1,376 s on 16 vCPUs (Intel Xeon).", "a search for a step's saddles with the learned potential PET-MAD (147 atoms): 1,275 s on 16 vCPUs (AMD EPYC).", "rev-vdW-DF2 search for a saddle and its ends in our DFT code, with the learned potential PET-MAD choosing the steps, 2 runs (147 atoms): 443 to 2,888 s each on 16 vCPUs (AMD EPYC, Intel Xeon).", "rev-vdW-DF2 relaxation of a slab in our DFT code (120 atoms): 55 s on 16 vCPUs (AMD EPYC).", "rev-vdW-DF2 single point on a slab in our DFT code, with a search for lower electronic states, 3 runs (120 to 147 atoms): 35 to 497 s each on 16 vCPUs (AMD EPYC).", "r²SCAN+rVV10 single point on a slab in our DFT code, with a search for lower electronic states, 2 runs (120 to 147 atoms): 339 to 384 s each on 16 vCPUs (Intel Xeon).", "optB88-vdW single point on a slab in our DFT code, with a search for lower electronic states, 2 runs (120 to 147 atoms): 44 to 59 s each on 16 vCPUs (AMD EPYC, Intel Xeon).", "RPBE single point on a slab in our DFT code, with a search for lower electronic states, 2 runs (120 to 147 atoms): 48 to 92 s each on 16 vCPUs (Intel Xeon).", "searches for saddles and their ends with a learned potential, and not DFT (147 atoms): 23 s on one shared H100.", "rev-vdW-DF2 force constants of an adsorbate by finite differences in our DFT code, 5 runs (147 atoms): 871 to 2,058 s each on 16 vCPUs (AMD EPYC, Intel Xeon)."]}